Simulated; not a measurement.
{"series": "on α-cristobalite SiO₂(101) with 4.9 single silanols per nm²: first Ge₂H₆ binds at O–H and loses GeH₃ as GeH₄; and in this step HY replaces the grafted group's H with Y, releasing H₂", "what_changes": "the molecule HY", "about": "These values are gathered from the members' own records, and the series may have further members that aren't given here. A pair of members is compared in the methods that have both. The methods disagree on it if two put it in opposite orders, each by more than any stated margin, and it's otherwise too close to tell if one is within that margin. Signs are counted likewise. A percentage is null where the mean size is within the margin. Agreement between methods doesn't show that they're right.", "quantities": [{"quantity": "the barrier from the lowest earlier minimum on the surface to the saddle, in eV", "methods_and_checks": ["Plane-wave PAW DFT on slabs in VASP 6.6.1, with no zero-point terms. A learned potential proposed the structures, r²SCAN+rVV10 converged them, and any other method is a single point on those. This sort of step missed our check against measurements. Against 4 measured apparent activation energies, of silanes with silica's OH and of water with Al–CH₃, with zero-point terms added, r²SCAN+rVV10 was off by 0.27 eV on average (31% of their mean size), and too low in 2. On the same structures the error was 0.26 eV (30%) in HSE06-D3(BJ), 0.28 eV (33%) in rev-vdW-DF2, 0.48 eV (56%) in RPBE. Of 5 differences over 0.3 eV between those cases, r²SCAN+rVV10 had the right sign in 3, and was off by 0.45 eV (55%) on average. One reference was measured in supercritical CO₂, and one is our slope through two measured rates. No barrier of a metal precursor, or on a nitride, was checked. As a rough test of energies, one molecule's ligand exchanges in r²SCAN+rVV10 released this share of a whole cycle's measured heat, which includes the film's condensation: 72% for Al₂O₃. These checks, and any counts of repeated searches, are from calculations in our DFT code, another code. On our DFT code's structures for 81 cases, VASP's barriers and energies differed from that code's by a mean 0.016 eV in r²SCAN+rVV10 (1.4% of their mean size), by 0.009 eV or less in HSE06-D3(BJ) and RPBE (under 1%), and by 0.031 eV in rev-vdW-DF2 (3%). In the 38 quickest of 64 cases that were repeated whole, r²SCAN+rVV10's values differed by a median 0.013 eV (1%). But three of those searches ended with another path or site, and had values up to fourfold, or 1.5 eV, apart. RPBE has no dispersion term, so can put a state that dispersion binds, as it does a large adsorbed molecule, far too high. The methods' agreement is therefore also counted without it. A value “on a cluster” is a hybrid's on the slab, corrected to the named method on a cluster that is cut from it, and so isn't independent of that hybrid's."], "members": [{"member": "H₂O", "r²SCAN+rVV10": 1.73, "CCSD(T) on a cluster": 2.2, "HSE06-D3(BJ)": 1.89, "rev-vdW-DF2": 1.7, "RPBE": 1.88, "ωB97M-V on a cluster": 2.09}, {"member": "NH₃", "r²SCAN+rVV10": 1.67, "CCSD(T) on a cluster": 1.98, "HSE06-D3(BJ)": 1.79, "rev-vdW-DF2": 1.7, "RPBE": 2.02, "ωB97M-V on a cluster": 1.88}], "agreement": {"margin": 0.03, "all methods but CCSD(T) on a cluster and RPBE and ωB97M-V on a cluster": {"on_each_member's_sign": {"agree": 2, "disagree": 0}, "on_each_pair's_order": {"agree": 0, "disagree": 0, "too_close_to_tell": 1}}, "all methods": {"on_each_member's_sign": {"agree": 2, "disagree": 0}, "on_each_pair's_order": {"agree": 0, "disagree": 1}}, "HSE06-D3(BJ) against r²SCAN+rVV10": {"on_each_member's_sign": {"agree": 2, "disagree": 0}, "on_each_pair's_order": {"agree": 1, "disagree": 0}, "mean_difference": 0.14, "mean_absolute_difference_as_percent_of_the_mean_size": 8.2, "mean_absolute_difference_in_changes_between_members_as_percent_of_their_mean_size": 66.7}, "rev-vdW-DF2 against r²SCAN+rVV10": {"on_each_member's_sign": {"agree": 2, "disagree": 0}, "on_each_pair's_order": {"agree": 0, "disagree": 0, "too_close_to_tell": 1}, "mean_difference": 0.0, "mean_absolute_difference_as_percent_of_the_mean_size": 1.8, "mean_absolute_difference_in_changes_between_members_as_percent_of_their_mean_size": 100.0}, "CCSD(T) on a cluster against r²SCAN+rVV10": {"on_each_member's_sign": {"agree": 2, "disagree": 0}, "on_each_pair's_order": {"agree": 1, "disagree": 0}, "mean_difference": 0.39, "mean_absolute_difference_as_percent_of_the_mean_size": 22.9, "mean_absolute_difference_in_changes_between_members_as_percent_of_their_mean_size": 266.7}, "RPBE against r²SCAN+rVV10": {"on_each_member's_sign": {"agree": 2, "disagree": 0}, "on_each_pair's_order": {"agree": 0, "disagree": 1}, "mean_difference": 0.25, "mean_absolute_difference_as_percent_of_the_mean_size": 14.7, "mean_absolute_difference_in_changes_between_members_as_percent_of_their_mean_size": 333.3}, "ωB97M-V on a cluster against r²SCAN+rVV10": {"on_each_member's_sign": {"agree": 2, "disagree": 0}, "on_each_pair's_order": {"agree": 1, "disagree": 0}, "mean_difference": 0.285, "mean_absolute_difference_as_percent_of_the_mean_size": 16.8, "mean_absolute_difference_in_changes_between_members_as_percent_of_their_mean_size": 250.0}}}, {"quantity": "the largest rise on the whole way from the reactants to the products, any desorption included, in eV", "methods_and_checks": ["Plane-wave PAW DFT on slabs in VASP 6.6.1, with no zero-point terms. A learned potential proposed the structures, r²SCAN+rVV10 converged them, and any other method is a single point on those. This sort of step missed our check against measurements. Against 4 measured apparent activation energies, of silanes with silica's OH and of water with Al–CH₃, with zero-point terms added, r²SCAN+rVV10 was off by 0.27 eV on average (31% of their mean size), and too low in 2. On the same structures the error was 0.26 eV (30%) in HSE06-D3(BJ), 0.28 eV (33%) in rev-vdW-DF2, 0.48 eV (56%) in RPBE. Of 5 differences over 0.3 eV between those cases, r²SCAN+rVV10 had the right sign in 3, and was off by 0.45 eV (55%) on average. One reference was measured in supercritical CO₂, and one is our slope through two measured rates. No barrier of a metal precursor, or on a nitride, was checked. As a rough test of energies, one molecule's ligand exchanges in r²SCAN+rVV10 released this share of a whole cycle's measured heat, which includes the film's condensation: 72% for Al₂O₃. These checks, and any counts of repeated searches, are from calculations in our DFT code, another code. On our DFT code's structures for 81 cases, VASP's barriers and energies differed from that code's by a mean 0.016 eV in r²SCAN+rVV10 (1.4% of their mean size), by 0.009 eV or less in HSE06-D3(BJ) and RPBE (under 1%), and by 0.031 eV in rev-vdW-DF2 (3%). In the 38 quickest of 64 cases that were repeated whole, r²SCAN+rVV10's values differed by a median 0.013 eV (1%). But three of those searches ended with another path or site, and had values up to fourfold, or 1.5 eV, apart. RPBE has no dispersion term, so can put a state that dispersion binds, as it does a large adsorbed molecule, far too high. The methods' agreement is therefore also counted without it. A value “on a cluster” is a hybrid's on the slab, corrected to the named method on a cluster that is cut from it, and so isn't independent of that hybrid's."], "members": [{"member": "H₂O", "r²SCAN+rVV10": 1.73, "CCSD(T) on a cluster": 2.2, "HSE06-D3(BJ)": 1.89, "rev-vdW-DF2": 1.7, "RPBE": 1.88, "ωB97M-V on a cluster": 2.09}, {"member": "NH₃", "r²SCAN+rVV10": 1.67, "CCSD(T) on a cluster": 1.98, "HSE06-D3(BJ)": 1.79, "rev-vdW-DF2": 1.7, "RPBE": 2.02, "ωB97M-V on a cluster": 1.88}], "agreement": {"margin": 0.03, "all methods but CCSD(T) on a cluster and RPBE and ωB97M-V on a cluster": {"on_each_member's_sign": {"agree": 2, "disagree": 0}, "on_each_pair's_order": {"agree": 0, "disagree": 0, "too_close_to_tell": 1}}, "all methods": {"on_each_member's_sign": {"agree": 2, "disagree": 0}, "on_each_pair's_order": {"agree": 0, "disagree": 1}}, "HSE06-D3(BJ) against r²SCAN+rVV10": {"on_each_member's_sign": {"agree": 2, "disagree": 0}, "on_each_pair's_order": {"agree": 1, "disagree": 0}, "mean_difference": 0.14, "mean_absolute_difference_as_percent_of_the_mean_size": 8.2, "mean_absolute_difference_in_changes_between_members_as_percent_of_their_mean_size": 66.7}, "rev-vdW-DF2 against r²SCAN+rVV10": {"on_each_member's_sign": {"agree": 2, "disagree": 0}, "on_each_pair's_order": {"agree": 0, "disagree": 0, "too_close_to_tell": 1}, "mean_difference": 0.0, "mean_absolute_difference_as_percent_of_the_mean_size": 1.8, "mean_absolute_difference_in_changes_between_members_as_percent_of_their_mean_size": 100.0}, "CCSD(T) on a cluster against r²SCAN+rVV10": {"on_each_member's_sign": {"agree": 2, "disagree": 0}, "on_each_pair's_order": {"agree": 1, "disagree": 0}, "mean_difference": 0.39, "mean_absolute_difference_as_percent_of_the_mean_size": 22.9, "mean_absolute_difference_in_changes_between_members_as_percent_of_their_mean_size": 266.7}, "RPBE against r²SCAN+rVV10": {"on_each_member's_sign": {"agree": 2, "disagree": 0}, "on_each_pair's_order": {"agree": 0, "disagree": 1}, "mean_difference": 0.25, "mean_absolute_difference_as_percent_of_the_mean_size": 14.7, "mean_absolute_difference_in_changes_between_members_as_percent_of_their_mean_size": 333.3}, "ωB97M-V on a cluster against r²SCAN+rVV10": {"on_each_member's_sign": {"agree": 2, "disagree": 0}, "on_each_pair's_order": {"agree": 1, "disagree": 0}, "mean_difference": 0.285, "mean_absolute_difference_as_percent_of_the_mean_size": 16.8, "mean_absolute_difference_in_changes_between_members_as_percent_of_their_mean_size": 250.0}}}, {"quantity": "the saddle's energy from the gas, in eV", "methods_and_checks": ["Plane-wave PAW DFT on slabs in VASP 6.6.1, with no zero-point terms. A learned potential proposed the structures, r²SCAN+rVV10 converged them, and any other method is a single point on those. This sort of step missed our check against measurements. Against 4 measured apparent activation energies, of silanes with silica's OH and of water with Al–CH₃, with zero-point terms added, r²SCAN+rVV10 was off by 0.27 eV on average (31% of their mean size), and too low in 2. On the same structures the error was 0.26 eV (30%) in HSE06-D3(BJ), 0.28 eV (33%) in rev-vdW-DF2, 0.48 eV (56%) in RPBE. Of 5 differences over 0.3 eV between those cases, r²SCAN+rVV10 had the right sign in 3, and was off by 0.45 eV (55%) on average. One reference was measured in supercritical CO₂, and one is our slope through two measured rates. No barrier of a metal precursor, or on a nitride, was checked. As a rough test of energies, one molecule's ligand exchanges in r²SCAN+rVV10 released this share of a whole cycle's measured heat, which includes the film's condensation: 72% for Al₂O₃. These checks, and any counts of repeated searches, are from calculations in our DFT code, another code. On our DFT code's structures for 81 cases, VASP's barriers and energies differed from that code's by a mean 0.016 eV in r²SCAN+rVV10 (1.4% of their mean size), by 0.009 eV or less in HSE06-D3(BJ) and RPBE (under 1%), and by 0.031 eV in rev-vdW-DF2 (3%). In the 38 quickest of 64 cases that were repeated whole, r²SCAN+rVV10's values differed by a median 0.013 eV (1%). But three of those searches ended with another path or site, and had values up to fourfold, or 1.5 eV, apart. RPBE has no dispersion term, so can put a state that dispersion binds, as it does a large adsorbed molecule, far too high. The methods' agreement is therefore also counted without it. A value “on a cluster” is a hybrid's on the slab, corrected to the named method on a cluster that is cut from it, and so isn't independent of that hybrid's."], "members": [{"member": "H₂O", "r²SCAN+rVV10": 1.0, "CCSD(T) on a cluster": 1.52, "HSE06-D3(BJ)": 1.2, "rev-vdW-DF2": 1.03, "RPBE": 1.57, "ωB97M-V on a cluster": 1.41}, {"member": "NH₃", "r²SCAN+rVV10": 0.94, "CCSD(T) on a cluster": 1.35, "HSE06-D3(BJ)": 1.08, "rev-vdW-DF2": 1.0, "RPBE": 1.68, "ωB97M-V on a cluster": 1.23}], "agreement": {"margin": 0.03, "all methods but CCSD(T) on a cluster and RPBE and ωB97M-V on a cluster": {"on_each_member's_sign": {"agree": 2, "disagree": 0}, "on_each_pair's_order": {"agree": 0, "disagree": 0, "too_close_to_tell": 1}}, "all methods": {"on_each_member's_sign": {"agree": 2, "disagree": 0}, "on_each_pair's_order": {"agree": 0, "disagree": 1}}, "HSE06-D3(BJ) against r²SCAN+rVV10": {"on_each_member's_sign": {"agree": 2, "disagree": 0}, "on_each_pair's_order": {"agree": 1, "disagree": 0}, "mean_difference": 0.17, "mean_absolute_difference_as_percent_of_the_mean_size": 17.5, "mean_absolute_difference_in_changes_between_members_as_percent_of_their_mean_size": 100.0}, "rev-vdW-DF2 against r²SCAN+rVV10": {"on_each_member's_sign": {"agree": 2, "disagree": 0}, "on_each_pair's_order": {"agree": 0, "disagree": 0, "too_close_to_tell": 1}, "mean_difference": 0.045, "mean_absolute_difference_as_percent_of_the_mean_size": 4.6, "mean_absolute_difference_in_changes_between_members_as_percent_of_their_mean_size": 50.0}, "CCSD(T) on a cluster against r²SCAN+rVV10": {"on_each_member's_sign": {"agree": 2, "disagree": 0}, "on_each_pair's_order": {"agree": 1, "disagree": 0}, "mean_difference": 0.465, "mean_absolute_difference_as_percent_of_the_mean_size": 47.9, "mean_absolute_difference_in_changes_between_members_as_percent_of_their_mean_size": 183.3}, "RPBE against r²SCAN+rVV10": {"on_each_member's_sign": {"agree": 2, "disagree": 0}, "on_each_pair's_order": {"agree": 0, "disagree": 1}, "mean_difference": 0.655, "mean_absolute_difference_as_percent_of_the_mean_size": 67.5, "mean_absolute_difference_in_changes_between_members_as_percent_of_their_mean_size": 283.3}, "ωB97M-V on a cluster against r²SCAN+rVV10": {"on_each_member's_sign": {"agree": 2, "disagree": 0}, "on_each_pair's_order": {"agree": 1, "disagree": 0}, "mean_difference": 0.35, "mean_absolute_difference_as_percent_of_the_mean_size": 36.1, "mean_absolute_difference_in_changes_between_members_as_percent_of_their_mean_size": 200.0}}}, {"quantity": "the adsorption energy, in eV", "methods_and_checks": ["Plane-wave PAW DFT on slabs in VASP 6.6.1, with no zero-point terms. A learned potential proposed the structures, r²SCAN+rVV10 converged them, and any other method is a single point on those. This sort of step missed our check against measurements. Against 4 measured apparent activation energies, of silanes with silica's OH and of water with Al–CH₃, with zero-point terms added, r²SCAN+rVV10 was off by 0.27 eV on average (31% of their mean size), and too low in 2. On the same structures the error was 0.26 eV (30%) in HSE06-D3(BJ), 0.28 eV (33%) in rev-vdW-DF2, 0.48 eV (56%) in RPBE. Of 5 differences over 0.3 eV between those cases, r²SCAN+rVV10 had the right sign in 3, and was off by 0.45 eV (55%) on average. One reference was measured in supercritical CO₂, and one is our slope through two measured rates. No barrier of a metal precursor, or on a nitride, was checked. As a rough test of energies, one molecule's ligand exchanges in r²SCAN+rVV10 released this share of a whole cycle's measured heat, which includes the film's condensation: 72% for Al₂O₃. These checks, and any counts of repeated searches, are from calculations in our DFT code, another code. On our DFT code's structures for 81 cases, VASP's barriers and energies differed from that code's by a mean 0.016 eV in r²SCAN+rVV10 (1.4% of their mean size), by 0.009 eV or less in HSE06-D3(BJ) and RPBE (under 1%), and by 0.031 eV in rev-vdW-DF2 (3%). In the 38 quickest of 64 cases that were repeated whole, r²SCAN+rVV10's values differed by a median 0.013 eV (1%). But three of those searches ended with another path or site, and had values up to fourfold, or 1.5 eV, apart. RPBE has no dispersion term, so can put a state that dispersion binds, as it does a large adsorbed molecule, far too high. The methods' agreement is therefore also counted without it. A value “on a cluster” is a hybrid's on the slab, corrected to the named method on a cluster that is cut from it, and so isn't independent of that hybrid's."], "members": [{"member": "H₂O", "r²SCAN+rVV10": -0.73, "CCSD(T) on a cluster": -0.68, "HSE06-D3(BJ)": -0.69, "rev-vdW-DF2": -0.67, "RPBE": -0.31, "ωB97M-V on a cluster": -0.69}, {"member": "NH₃", "r²SCAN+rVV10": -0.73, "CCSD(T) on a cluster": -0.63, "HSE06-D3(BJ)": -0.71, "rev-vdW-DF2": -0.7, "RPBE": -0.35, "ωB97M-V on a cluster": -0.65}], "agreement": {"margin": 0.03, "all methods but CCSD(T) on a cluster and RPBE and ωB97M-V on a cluster": {"on_each_member's_sign": {"agree": 2, "disagree": 0}, "on_each_pair's_order": {"agree": 0, "disagree": 0, "too_close_to_tell": 1}}, "all methods": {"on_each_member's_sign": {"agree": 2, "disagree": 0}, "on_each_pair's_order": {"agree": 0, "disagree": 1}}, "HSE06-D3(BJ) against r²SCAN+rVV10": {"on_each_member's_sign": {"agree": 2, "disagree": 0}, "on_each_pair's_order": {"agree": 0, "disagree": 0, "too_close_to_tell": 1}, "mean_difference": 0.03, "mean_absolute_difference_as_percent_of_the_mean_size": 4.1, "mean_absolute_difference_in_changes_between_members_as_percent_of_their_mean_size": null}, "rev-vdW-DF2 against r²SCAN+rVV10": {"on_each_member's_sign": {"agree": 2, "disagree": 0}, "on_each_pair's_order": {"agree": 0, "disagree": 0, "too_close_to_tell": 1}, "mean_difference": 0.045, "mean_absolute_difference_as_percent_of_the_mean_size": 6.2, "mean_absolute_difference_in_changes_between_members_as_percent_of_their_mean_size": null}, "CCSD(T) on a cluster against r²SCAN+rVV10": {"on_each_member's_sign": {"agree": 2, "disagree": 0}, "on_each_pair's_order": {"agree": 0, "disagree": 0, "too_close_to_tell": 1}, "mean_difference": 0.075, "mean_absolute_difference_as_percent_of_the_mean_size": 10.3, "mean_absolute_difference_in_changes_between_members_as_percent_of_their_mean_size": null}, "RPBE against r²SCAN+rVV10": {"on_each_member's_sign": {"agree": 2, "disagree": 0}, "on_each_pair's_order": {"agree": 0, "disagree": 0, "too_close_to_tell": 1}, "mean_difference": 0.4, "mean_absolute_difference_as_percent_of_the_mean_size": 54.8, "mean_absolute_difference_in_changes_between_members_as_percent_of_their_mean_size": null}, "ωB97M-V on a cluster against r²SCAN+rVV10": {"on_each_member's_sign": {"agree": 2, "disagree": 0}, "on_each_pair's_order": {"agree": 0, "disagree": 0, "too_close_to_tell": 1}, "mean_difference": 0.06, "mean_absolute_difference_as_percent_of_the_mean_size": 8.2, "mean_absolute_difference_in_changes_between_members_as_percent_of_their_mean_size": null}}}, {"quantity": "the reaction energy, in eV", "methods_and_checks": ["Plane-wave PAW DFT on slabs in VASP 6.6.1, with no zero-point terms. A learned potential proposed the structures, r²SCAN+rVV10 converged them, and any other method is a single point on those. This sort of step missed our check against measurements. Against 4 measured apparent activation energies, of silanes with silica's OH and of water with Al–CH₃, with zero-point terms added, r²SCAN+rVV10 was off by 0.27 eV on average (31% of their mean size), and too low in 2. On the same structures the error was 0.26 eV (30%) in HSE06-D3(BJ), 0.28 eV (33%) in rev-vdW-DF2, 0.48 eV (56%) in RPBE. Of 5 differences over 0.3 eV between those cases, r²SCAN+rVV10 had the right sign in 3, and was off by 0.45 eV (55%) on average. One reference was measured in supercritical CO₂, and one is our slope through two measured rates. No barrier of a metal precursor, or on a nitride, was checked. As a rough test of energies, one molecule's ligand exchanges in r²SCAN+rVV10 released this share of a whole cycle's measured heat, which includes the film's condensation: 72% for Al₂O₃. These checks, and any counts of repeated searches, are from calculations in our DFT code, another code. On our DFT code's structures for 81 cases, VASP's barriers and energies differed from that code's by a mean 0.016 eV in r²SCAN+rVV10 (1.4% of their mean size), by 0.009 eV or less in HSE06-D3(BJ) and RPBE (under 1%), and by 0.031 eV in rev-vdW-DF2 (3%). In the 38 quickest of 64 cases that were repeated whole, r²SCAN+rVV10's values differed by a median 0.013 eV (1%). But three of those searches ended with another path or site, and had values up to fourfold, or 1.5 eV, apart. RPBE has no dispersion term, so can put a state that dispersion binds, as it does a large adsorbed molecule, far too high. The methods' agreement is therefore also counted without it. A value “on a cluster” is a hybrid's on the slab, corrected to the named method on a cluster that is cut from it, and so isn't independent of that hybrid's."], "members": [{"member": "H₂O", "r²SCAN+rVV10": -0.62, "CCSD(T) on a cluster": -0.54, "HSE06-D3(BJ)": -0.49, "rev-vdW-DF2": -0.59, "RPBE": -0.33, "ωB97M-V on a cluster": -0.52}, {"member": "NH₃", "r²SCAN+rVV10": -0.39, "CCSD(T) on a cluster": -0.32, "HSE06-D3(BJ)": -0.31, "rev-vdW-DF2": -0.38, "RPBE": -0.09, "ωB97M-V on a cluster": -0.31}], "agreement": {"margin": 0.03, "all methods but CCSD(T) on a cluster and RPBE and ωB97M-V on a cluster": {"on_each_member's_sign": {"agree": 2, "disagree": 0}, "on_each_pair's_order": {"agree": 1, "disagree": 0}}, "all methods": {"on_each_member's_sign": {"agree": 2, "disagree": 0}, "on_each_pair's_order": {"agree": 1, "disagree": 0}}, "HSE06-D3(BJ) against r²SCAN+rVV10": {"on_each_member's_sign": {"agree": 2, "disagree": 0}, "on_each_pair's_order": {"agree": 1, "disagree": 0}, "mean_difference": 0.105, "mean_absolute_difference_as_percent_of_the_mean_size": 20.8, "mean_absolute_difference_in_changes_between_members_as_percent_of_their_mean_size": 21.7}, "rev-vdW-DF2 against r²SCAN+rVV10": {"on_each_member's_sign": {"agree": 2, "disagree": 0}, "on_each_pair's_order": {"agree": 1, "disagree": 0}, "mean_difference": 0.02, "mean_absolute_difference_as_percent_of_the_mean_size": 4.0, "mean_absolute_difference_in_changes_between_members_as_percent_of_their_mean_size": 8.7}, "CCSD(T) on a cluster against r²SCAN+rVV10": {"on_each_member's_sign": {"agree": 2, "disagree": 0}, "on_each_pair's_order": {"agree": 1, "disagree": 0}, "mean_difference": 0.075, "mean_absolute_difference_as_percent_of_the_mean_size": 14.9, "mean_absolute_difference_in_changes_between_members_as_percent_of_their_mean_size": 4.3}, "RPBE against r²SCAN+rVV10": {"on_each_member's_sign": {"agree": 2, "disagree": 0}, "on_each_pair's_order": {"agree": 1, "disagree": 0}, "mean_difference": 0.295, "mean_absolute_difference_as_percent_of_the_mean_size": 58.4, "mean_absolute_difference_in_changes_between_members_as_percent_of_their_mean_size": 4.3}, "ωB97M-V on a cluster against r²SCAN+rVV10": {"on_each_member's_sign": {"agree": 2, "disagree": 0}, "on_each_pair's_order": {"agree": 1, "disagree": 0}, "mean_difference": 0.09, "mean_absolute_difference_as_percent_of_the_mean_size": 17.8, "mean_absolute_difference_in_changes_between_members_as_percent_of_their_mean_size": 8.7}}}]}